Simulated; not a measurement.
{"formula": "LiBa2Cu3O6", "space_group": "Fmmm", "property": "band gap", "method": {"name": "HSE06, without phonons or spin–orbit coupling", "program": "dft", "known_error": "In our tests on nine magnetic oxides of copper, HSE06's gap was always wider than the measured one, by 1.4 eV on average."}, "notes": ["Whether the gap is direct is judged in the zone of the magnetic cell, which is twice as large as the crystal's primitive cell and folds its bands.", "HSE06 can hold up moments and open a false gap in a compound of more than divalent copper that is really a metal.", "The remaining notes are on the crystal's structure and ground state.", "r²SCAN can choose the wrong magnetic order, or give one to a crystal that really has none."], "values": {"band_gap_eV": 2.04, "gap_type": "indirect", "least_direct_gap_eV": 2.08, "sizes_of_the_largest_moments_within_atomic_spheres_μB": {"Cu": 0.66, "O": 0.2}}, "structure": {"cell": {"a": 8.256, "b": 11.451, "c": 13.998}, "sites": [["Li", "8i", 0, 0, 0.1662], ["Ba", "8f", 0.25, 0.25, 0.25], ["Ba", "8h", 0, 0.2696, 0], ["Cu", "8g", 0.1802, 0, 0], ["Cu", "16n", 0.1565, 0, 0.347], ["O", "16m", 0, 0.114, 0.3074], ["O", "32p", 0.1902, 0.1091, 0.0954]], "relaxed_in": "r²SCAN", "starting_structure": "a measured one from the Crystallography Open Database"}, "ground_state": {"method": "r²SCAN", "program": "dft", "energy_above_hull_meV_per_atom": 0, "band_gap_eV": 0.49, "magnetic_order": "antiferromagnetic"}, "run_times": {"this_property": ["HSE06 single point with band energies (48 atoms, 16 k-points, bands at 6 k-points, spin-polarised): 2.1 min on 32 vCPUs (AMD EPYC)."]}}